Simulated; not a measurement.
{"formula": "VCrFeSi", "space_group": "F-43m", "property": "magnetic ordering temperature, exchange couplings and magnons", "method": {"name": "r²SCAN linear response, with a classical Monte Carlo", "program": "The DFT code and UppASD 6.0.2"}, "notes": ["The spins are turned slightly, with all the electrons free to relax, and the energy is mapped on E = −Σ J e·e over pairs of unit vectors, so a positive J favours parallel spins.", "The Curie–Weiss temperature is much rougher than an ordering temperature, and can have the wrong sign where couplings compete.", "A coupling's neighbours are the number of such pairs that an atom of its first site has, on average.", "The remaining notes are on the crystal's structure and ground state.", "r²SCAN puts the magnetic metals Cr, Fe and Co too low in energy beside many of their compounds, so one that has been made can seem unstable, most of all where that element is among its competing phases.", "r²SCAN can give a metal moments that are too large, or that the real one lacks, and can choose the wrong order."], "caution": "Some of these results are doubtful; see the notes after them.", "structure": {"cell": {"a": 5.663}, "sites": [["V", "4a", 0, 0, 0], ["Cr", "4c", 0.25, 0.25, 0.25], ["Fe", "4d", 0.75, 0.75, 0.75], ["Si", "4b", 0.5, 0.5, 0.5]], "relaxed_in": "r²SCAN", "starting_structure": "a calculated one from the Open Quantum Materials Database"}, "values": {"curie_temperature_K": 637, "mean_field_temperature_K": 905, "curie_weiss_temperature_K": -1110, "model_keeps_the_order": true, "magnon_bandwidth_meV": 867, "spin_wave_stiffness_meV_Å2": 1570, "exchange_stiffness_pJ_per_m": 14, "mean_spins_with_what_they_induce_μB": {"V": 0.61, "Cr": 1.1, "Fe": 0.51}, "chief_couplings": [{"pair": "V–Cr", "distance_Å": 2.45, "neighbours": 4, "spins": "opposed", "J_meV": -57.0}, {"pair": "V–Cr", "distance_Å": 4.7, "neighbours": 12, "spins": "opposed", "J_meV": -3.0}, {"pair": "V–Fe", "distance_Å": 2.45, "neighbours": 4, "spins": "opposed", "J_meV": -18.6}, {"pair": "Cr–Fe", "distance_Å": 2.83, "neighbours": 6, "spins": "parallel", "J_meV": -0.33}, {"pair": "Cr–Fe", "distance_Å": 4.9, "neighbours": 4, "spins": "parallel", "J_meV": -3.7}, {"pair": "Cr–Fe", "distance_Å": 4.9, "neighbours": 4, "spins": "parallel", "J_meV": -0.7}, {"pair": "V–V", "distance_Å": 4.0, "neighbours": 12, "spins": "parallel", "J_meV": -7.4}, {"pair": "Cr–Cr", "distance_Å": 4.0, "neighbours": 12, "spins": "parallel", "J_meV": -3.3}, {"pair": "Fe–Fe", "distance_Å": 4.0, "neighbours": 12, "spins": "parallel", "J_meV": -3.1}]}, "ground_state": {"method": "r²SCAN", "program": "dft", "energy_above_hull_meV_per_atom": 77, "magnetic_order": "ferrimagnetic"}, "notes_on_the_results": {"notes": ["In this calculation it is a metal.", "All of one atom's couplings add up to: V +281, Cr +244, Fe +43.1 meV. In such a sum each counts as positive where it favours this order. The model fades them out between 12 and 24 Å, and each sum is of the faded ones, though the chief couplings are given whole. In the model, parallel spins lie 257 meV per spin above this order, with the structure held.", "In the model this order is stable against every small turn, so no spiral, canting or other order lies lower.", "Moments this small change their size as they turn, which the model leaves out, so the temperatures may be wrong by a factor of two or more. Couplings that oppose this order cancel 31% of those that favour it. The Monte Carlo's figure is sensitive to errors in that share. In a ferrimagnet the Curie–Weiss temperature describes only the susceptibility far above the transition, and says little about the transition itself.", "The magnons are from linear spin-wave theory without anisotropy. The higher magnons would be broadened by the electrons' spin flips. The model holds these small moments at a fixed size, so its magnons may be far off.", "The response is on a k-mesh of 1,728 points, with a smearing of 0.1 eV.", "A metal's distant couplings converge slowly. In our test on 142 metals of up to 16 atoms, by the force theorem, a k-mesh 1.5 times as fine, with the couplings faded out by 36 Å, changed the mean-field temperature by a median 1%. It changed those stiffnesses and magnon speeds that we would give as values by a median 3%, and one in ten by over 14%, and it reversed the order's stability against small turns in 9 of the metals."]}, "run_times": {"this_property": ["r²SCAN single point (4 atoms, 7×7×7 k-mesh, spin-polarised, light settings): 6 s on 4 vCPUs (Intel Xeon).", "r²SCAN single point with exchange couplings (4 atoms, 12×12×12 k-mesh, spin-polarised): 6.3 min on 4 vCPUs (Intel Xeon).", "UppASD, classical Heisenberg Monte Carlo temperature scan with the model's ground state and spin waves (3 spins and 5,654 couplings per cell, supercells of some thousands of spins): 9.8 min on 4 vCPUs (AMD EPYC).", "Together these used 65 vCPU-minutes."]}}